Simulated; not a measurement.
{"formula": "V2CrCo", "space_group": "P4/mmm", "property": "magnetic ground state among collinear orders", "method": {"name": "r²SCAN", "program": "dft", "known_error": "On metals of V to Ni other than oxides and halides in our tests, it told rightly whether a magnet has a net moment or is an antiferromagnet in 82 of 96, made strong magnets' net moments 14% too large on average, and gave moments to 13 of 22 that have no magnetic order. Its competing phases and elements may have used any of our builds. Put on one zero, their energies agreed within 0.13 meV per atom in nine of ten, but about one magnetic run in fifty ended in another state."}, "notes": ["The moments are spins alone, and a site's is that within a sphere whose radius is about 0.4 of its atom's shortest bond.", "The polarisation is averaged over about 0.1 eV.", "Moments that are too large can reverse the polarisation's sign, as they do in iron.", "r²SCAN puts the magnetic metals Cr, Fe and Co too low in energy beside many of their compounds, so one that has been made can seem unstable, most of all where that element is among its competing phases.", "In our tests r²SCAN made most magnetic metals' net moments too large, a few by over half. A weak moment can be several times too large, and even a large one may not be real."], "caution": "Some of these results are doubtful; see the notes after them.", "structure": {"cell": {"a": 2.908, "c": 5.72}, "sites": [["V", "2g", 0, 0, 0.247], ["Cr", "1c", 0.5, 0.5, 0], ["Co", "1d", 0.5, 0.5, 0.5]], "relaxed_in": "r²SCAN", "starting_structure": "a calculated one from the Alexandria database"}, "values": {"magnetic_order": "ferrimagnetic", "kind_of_order_is_decided_in_this_method": true, "net_moment_μB_per_formula_unit": 1.09, "magnetisation_T": 0.26, "site_moments_μB": {"V": 0.45, "Cr": -0.97, "Co": 1.26}, "spin_polarisation_at_fermi_level_percent": 80, "list_of_orders": [{"order": "the ground state's order (spins opposed in all of the Cr–V pairs at 2.50 Å, none of the Co–Co pairs at 2.91 Å and none at 5.72 Å)", "energy_meV_per_magnetic_atom": 0}, {"order": "spins opposed in half of the Co–Co pairs at 2.91 Å and none at 5.72 Å (no moment on V and 0.1 μB on Cr)", "energy_meV_per_magnetic_atom": 42}, {"order": "spins opposed in half of the Co–Co pairs at 2.91 Å and all at 5.72 Å (no moment on V and no moment on Cr)", "energy_meV_per_magnetic_atom": 50}]}, "ground_state": {"method": "r²SCAN", "program": "dft", "energy_above_hull_meV_per_atom": 48}, "notes_on_the_results": {"notes": ["By their coarse meshes of k-points, the list's energies can be several meV off.", "Spins are opposed in all of the Co–Cr pairs at 2.86 Å and in none of the Co–Co pairs at 2.91 Å.", "This is the lowest state found from 24 collinear starts. The list's distances and energies, per Cr or Co atom, are from rougher runs with fewer k-points, on the structure relaxed from parallel spins. Some spins of a parallel start turned over by themselves, so there is no relaxed parallel state to compare with. The list leaves out further states, from +54 up."]}}